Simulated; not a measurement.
{"film": "amorphous Ga–Zn oxide (Ga:Zn = 1:5)", "defect": "one H in an oxygen vacancy", "series": "Single H atoms in oxygen vacancies in amorphous Ga–Zn oxide (Ga:Zn = 1:5), from site to site", "method": "Plane-wave PAW DFT in our DFT code, at the one k-point (¼, ¼, ¼) and at the film's own fixed lattice. r²SCAN found the structures, with the middle of a smooth cutoff at 330 eV in the searches and then at 540 eV. HSE06, DD-PBE0 and HISS are single points at those structures, at 510 eV. DD-PBE0 has 1/ε∞ = 0.288 of exact exchange, by the film's calculated ε∞, and HISS is a double range-separated hybrid. An even number of electrons was relaxed without spin, and then tested for a lower magnetic state in r²SCAN, but in the hybrids only at saddles with a narrow gap. \"HSE06, relaxed\" is no single point, but has each structure converged again in HSE06. At each charge DFT relaxed starting structures about the site, and for a full shell that stayed there a learned potential proposed more. The lowest form at the site was taken, which needn't be the lowest in the cell. Where hops were searched, it then settled, step by step, into any lower minimum that it reaches with its electrons kept, either over less than 0.2 eV or, if that minimum is no hop away, by a way no higher than its lowest hop. Values are for the settled form unless they say otherwise. Only forms with the H on metal were searched, and a hydroxyl beside trapped electrons may lie lower. Further electrons count as the defect's if a metal within 4.2 Å of the H has a good share of them, so their trap may be a new bond beside it. Some starts at −1 moved metals or an O by 1 to 3 Å to make room for one, and how fast such a form arises is unknown. The learned potential followed up only the first round of those starts, and only where that gave a new or lower form. A formation energy has the Fermi level at the conduction edge, counts O from ½O₂ and H from ½H₂ at rest, and has Kumagai and Oba's correction for a charge's images. A level (q/q′) is the Fermi level at which those charges tie. Levels are counted from the same method's conduction edge in the perfect cell, with its atoms at rest, so a negative one is in the gap and a positive one in the band. That edge is at Γ, from a 2×2×2 mesh. Electrons that spread over more than a quarter of the atoms are the band's, and give no value. Atoms' shares and charges, lengths and harmonic wavenumbers are r²SCAN's. A free energy adds the ideal gas and three modes for each atom that comes or goes, and no other change in the film's vibrations or edges. To see whether the glass itself had relaxed, each full shell's form was undone, with any missing O put back in the best of up to 25 holes. A form one hop away wasn't, and may include such a gain. It's the end of one of the lowest few hops, and others may end lower. In, Ga and Zn count as bonded to O within 2.65, 2.35 and 2.5 Å, and to H within 2.45, 2.2 and 2.25. A bond to O is broken or made if it passes that by 0.15 Å on both sides. Coordinates are in Å from the O, the vacant site, the H or the middle of two H.", "film's_making": "The film is modelled by 7 cubic, periodic and stoichiometric cells of 150 atoms, with no surface and no hydrogen of their own. A learned potential cooled each from a melt, at 30 K/ps from 1,900 to 700 K, at no pressure. Most compositions were cooled more slowly, but those like this one then tend to crystallise. 1 more of this film's cells was dropped for beginning to crystallise. r²SCAN relaxed the cells to zero pressure, though a cube keeps a shear stress of about 1 GPa, and aged them: it put a vacancy (neutral, and +2) or a proton at each O, or a hydride beside each metal atom, relaxed, undid that and relaxed again, and kept any form that was over 0.04 eV lower with no O–O or metal–metal bond. A wider search can still find lower ones. A sputtered or ALD film isn't made so, and its structure may differ.", "known_errors": "At 34 sites r²SCAN's search was repeated with twice the effort and another seed. Of their 60 forms, 49 kept their energy within 0.05 eV. Seven came out lower, by up to 0.4 eV (about 30% of r²SCAN's gap), and four higher, by up to 0.75. Forms in five compositions were relaxed again in cells eight times as large, in r²SCAN at the lower cutoff and with no new search. Some bare vacancies then gave their electrons to the band, and fell by 0.4 to 1.5 eV (30% of r²SCAN's gap or more), so the small cell can hold forms that a film wouldn't. They were all three neutral ones whose filled level lay within 0.3 eV of the conduction edge, three of 13 from there to 0.7, and seven of nine at +1 within 0.6, but none of 13 deeper forms. With electrons kept at the defect, 39 levels moved by 0.05 eV (root mean square; 4% of that gap), and 81 formation energies by 0.06, but 20 others, in which more than five atoms move over 0.5 Å, by 0.18 (15%). At the same structures, 16 r²SCAN levels differed in VASP by 0.04 eV, and 40 formation energies by 0.07 (root mean squares; 3 and 5% of the gap). From each method's conduction edge, 29 levels lay on average 0.57 eV higher in r²SCAN than in the RPA with G₀W₀'s edge, and 0.40 higher in HSE06 (19 and 14% of G₀W₀'s gap). DD-PBE0's and HISS's differed from the RPA's by 2 and 5% of it (root mean squares), though their gaps are 17% wider. Those tests were made before starts that rearrange the film were added at −1. With about twice the starts, that form's energy then stayed within 0.05 eV at 11 of 16 sites, fell at two, by up to 0.7 eV (about half of r²SCAN's gap), and rose at three, by up to 0.5. In cells eight times as large, 20 forms with two electrons trapped beside one H were relaxed again too. Five of the nine whose filled level lay over r²SCAN's conduction edge or within 0.3 eV of it gave them to the band, but none of 11 deeper ones. With their electrons kept, their levels moved by 0.05 eV (root mean square; 3% of r²SCAN's gap). ", "lab_check": "We found no measured thermodynamic level or formation energy of this defect in an amorphous film, so those and their trends with composition are unchecked. In crystalline ZnO, r²SCAN makes H on an O site a shallow donor, as is observed. Five of hydrogen's harmonic wavenumbers in crystalline ZnO and In₂O₃ were 5.3% from measured ones in r²SCAN (root mean square, with the stretches' anharmonicity taken out), which just misses our bar of 5%. This defect's two were 8% low and 5% high. HSE06's gap of amorphous InGaZnO₄ is 21% under measured ones, and DD-PBE0's and HISS's are 8 to 9% over.", "cell": {"atoms": "Ga12 Zn60 O78", "side_Å": 12.43, "film's_density_g/cm³": 5.27}, "site": "cell 2, site 83 (GaZn2), an O that was chosen at random, apart from its cell's others", "that_O_in_the_perfect_film": {"its_metals_(and_how_many_O_each_has)": "Ga at 1.83 Å (4 O), Zn at 1.93 Å (4 O), Zn at 2.00 Å (4 O)", "Bader_charge_e": -1.3, "electron's_potential_energy_over_the_mean_at_O_eV": 0.56, "atoms_within_3.5_Å_xyz": "O 0.00 0.00 0.00; Ga 0.79 0.48 -1.58; Zn -0.83 -1.74 -0.10; Zn 0.67 -0.03 1.88; O 1.07 2.30 -1.16; Zn 2.20 -1.75 -0.23; Zn 1.61 2.31 0.65; O 2.16 -1.18 1.61; O 2.38 -0.44 -1.71; O 0.68 -2.94 -0.61; O -1.70 2.15 1.66; O -2.29 -1.76 -1.43; O 0.03 0.30 -3.24; O -1.39 -2.50 1.71; O -0.67 -0.07 3.27; O 1.70 1.74 2.40"}, "cell's_gap_eV": {"r²SCAN": 1.29, "HSE06": 2.49, "DD-PBE0": 3.56, "HISS": 3.38, "HSE06, relaxed": 2.52}, "calculated_static_permittivity_in_the_correction": 11.1, "charges": [{"charge": "+1", "starting_structures": "26", "hydrogen_is": "H on metal", "hydrogen": [{"nearest_O_Å": 2.725, "its_metals": "Ga at 1.64 Å (3 O), Zn at 1.79 Å (3 O)", "Bader_charge_e": -0.44}], "from_the_chosen_site_Å": 0.57, "film's_change": {"furthest_move": "O by 1.07 Å", "move_over_0.5_Å": "2 O and 1 Zn", "bonds_broken": "1 Zn–O", "bonds_made": "2 Zn–O"}, "atoms_within_3.5_Å_xyz": "H 0.00 0.00 0.00; Ga 0.98 0.63 -1.15; Zn -0.58 -1.66 0.36; O 1.19 2.39 -0.53; O -2.04 -1.61 -0.94; O 2.67 -0.06 -1.03; Zn 2.45 -1.58 0.19; O 0.95 -2.77 -0.08; O 0.39 0.53 -2.89; Zn 1.12 0.08 2.99; O 2.24 -1.01 2.04; Zn 1.84 2.44 1.24; O -1.11 -2.27 2.20; O -1.39 2.21 2.11", "H's_wavenumbers_cm⁻¹": [1646, 870, 601], "formation_energy_eV": {"r²SCAN": 2.92, "HSE06": 3.06, "DD-PBE0": 3.54, "HISS": 3.65, "HSE06, relaxed": 3.06}, "of_which_the_images'_correction_in_r²SCAN_eV": 0.15, "a_lower_form_one_hop_away": {"hop": "from H on metal to a hydroxyl", "barrier_in_r²SCAN_eV": 1.11, "formation_energy_eV": {"r²SCAN": 2.74, "HSE06": 2.81, "DD-PBE0": 3.33, "HISS": 3.51, "HSE06, relaxed": 2.82}}, "to_add_for_a_free_energy_eV": {"for its O, against 0.2 bar of O₂": {"100 °C": -0.39}, "for its H, against 0.05 bar of H₂": {"100 °C": 0.31}, "note": "Those two gases can't be in equilibrium together. In H₂, water sets a far lower potential for O, which wasn't calculated."}}, {"charge": "0", "starting_structures": "12, of which 6 gave electrons to the conduction band", "hydrogen_is": "H on metal", "hydrogen": [{"nearest_O_Å": 2.826, "its_metals": "Zn at 1.67 Å (3 O), Zn at 1.75 Å (3 O)", "Bader_charge_e": -0.43}], "trapped_electrons": {"of_the_highest_filled_level": "Ga with 3 O has 27% (and gains 0.50 e), Zn with 3 O has 15% (and gains 0.18 e)", "closest_of_those_metals": "Ga–Zn at 2.87 Å, against 2.96 in the perfect film"}, "from_the_chosen_site_Å": 0.61, "film's_change": {"furthest_move": "O by 1.60 Å", "move_over_0.5_Å": "3 O and 1 Ga", "bonds_broken": "2 Zn–O", "bonds_made": "1 Ga–O and 2 Zn–O"}, "trapped_electrons'_Kohn–Sham_level_eV": {"r²SCAN": -0.6, "HSE06": -1.33, "DD-PBE0": -2.31, "HISS": -1.96, "HSE06, relaxed": -1.23}, "formation_energy_eV": {"r²SCAN": 4.64, "HSE06": 4.65, "DD-PBE0": 4.73, "HISS": 5.12, "HSE06, relaxed": 4.64}}, {"charge": "−1", "starting_structures": "113, of which 59 gave electrons to the conduction band, 1 trapped their charge elsewhere in the film and 5 went to another place or bonding", "hydrogen_is": "H on metal", "hydrogen": [{"nearest_O_Å": 2.744, "its_metals": "Zn at 1.67 Å (3 O), Zn at 1.74 Å (3 O)", "Bader_charge_e": -0.43}], "trapped_electrons": {"of_the_highest_filled_level": "Ga with 3 O has 24% (and gains 0.78 e), Zn with 3 O has 19% (and gains 0.38 e)", "closest_of_those_metals": "Ga–Zn at 2.44 Å, against 2.96 in the perfect film"}, "from_the_chosen_site_Å": 0.79, "film's_change": {"furthest_move": "O by 1.82 Å", "move_over_0.5_Å": "3 O and 1 Ga", "bonds_broken": "2 Zn–O", "bonds_made": "1 Ga–O and 2 Zn–O"}, "atoms_within_3.5_Å_xyz": "H 0.00 0.00 0.00; Zn -0.35 -1.53 -0.57; Zn 1.05 0.02 1.38; O -1.23 2.22 1.04; O -0.94 -2.43 1.20; O -0.21 0.02 2.87; O 2.55 -1.04 0.93; Zn 2.50 -1.36 -0.99; O -1.76 -1.62 -1.98; Zn -1.77 -1.09 2.33; Zn 2.13 2.30 0.00; O 1.08 -2.75 -1.15; Ga 1.94 0.51 -2.47; O -3.10 -0.21 0.77; O 1.56 2.28 -1.77; O 2.13 1.81 1.77; Ga -2.90 1.66 0.50", "H's_wavenumbers_cm⁻¹": [1388, 1085, 636], "trapped_electrons'_Kohn–Sham_level_eV": {"r²SCAN": -0.37, "HSE06": -1.05, "DD-PBE0": -2.0, "HISS": -1.58, "HSE06, relaxed": -1.04}, "formation_energy_eV": {"r²SCAN": 4.55, "HSE06": 4.28, "DD-PBE0": 3.93, "HISS": 4.48, "HSE06, relaxed": 4.27}, "of_which_the_images'_correction_in_r²SCAN_eV": 0.08, "to_add_for_a_free_energy_eV": {"for its O, against 0.2 bar of O₂": {"100 °C": -0.39}, "for its H, against 0.05 bar of H₂": {"100 °C": 0.31}, "note": "Those two gases can't be in equilibrium together. In H₂, water sets a far lower potential for O, which wasn't calculated."}}], "level_(+1/−1)_from_the_conduction_edge_eV": {"r²SCAN": 0.82, "HSE06": 0.61, "DD-PBE0": 0.19, "HISS": 0.41, "HSE06, relaxed": 0.6}, "that_level_with_the_lower_forms_one_hop_away_eV": {"r²SCAN": 0.91, "HSE06": 0.74, "DD-PBE0": 0.3, "HISS": 0.48, "HSE06, relaxed": 0.72}, "stable_charge_at_the_conduction_edge,_before_any_hop": {"r²SCAN": "+1", "HSE06": "+1", "DD-PBE0": "+1", "HISS": "+1", "HSE06, relaxed": "+1"}, "those_methods_agree_on_it": true, "formation_energy_of_this_site's_vacancy_with_no_H,_before_any_settling_elsewhere,_by_charge_eV": {"+2": {"r²SCAN": 3.96, "HSE06": 4.37, "DD-PBE0": 5.33, "HISS": 5.45, "HSE06, relaxed": 4.38}, "0": {"r²SCAN": 3.71, "HSE06": 3.59, "DD-PBE0": 3.68, "HISS": 4.03, "HSE06, relaxed": 3.58}}, "energy_of_filling_it_from_H₂,_for_each_H,_with_electrons_at_the_conduction_edge_eV": {"from charge 0 to +1": {"r²SCAN": -0.8, "HSE06": -0.53, "DD-PBE0": -0.14, "HISS": -0.38, "HSE06, relaxed": -0.52}, "from charge +2 to +1": {"r²SCAN": -1.04, "HSE06": -1.32, "DD-PBE0": -1.79, "HISS": -1.8, "HSE06, relaxed": -1.32}}, "notes": ["At charge +1, the film doesn't go back once the defect is undone, but in r²SCAN stays 0.13 eV over where it began.", "At charge −1, the film doesn't go back once the defect is undone, but in r²SCAN stays 0.13 eV over where it began."], "note_on_the_runs": "A run of rough relaxations has up to four, with the time of all and the steps of the longest.", "run_times": ["rough r²SCAN relaxations of a search, in our DFT code, 78 runs (150 atoms): 48 to 2,028 s each on 4 vCPUs (AMD EPYC, AMD EPYC 9755, Intel Xeon).", "relaxations with a learned potential, and not DFT, 2 runs (150 atoms): 3 s each on one shared H100.", "r²SCAN relaxation and single point, in our DFT code, 7 runs (150 atoms): 192 to 336 s each on 8 vCPUs (AMD EPYC, AMD EPYC 9755, Intel Xeon).", "single points in HSE06, DD-PBE0, HISS, with the search for lower states, in our DFT code, 5 runs (150 atoms): 35 to 132 s each on one H100.", "HSE06 relaxation and single point, in our DFT code, 5 runs (150 atoms): 19 to 53 s each on one H100.", "r²SCAN force constants by finite differences, in our DFT code, 3 runs (150 atoms): 126 to 174 s each on 8 vCPUs (AMD EPYC).", "the molecule O₂ in each method, in our DFT code (2 atoms): 270 s on 8 vCPUs (AMD EPYC).", "the molecule H₂ in each method, in our DFT code (2 atoms): 46 s on one H200.", "single points in r²SCAN, HSE06, DD-PBE0, HISS, with the search for lower states, in our DFT code (150 atoms): 101 s on one H100.", "single points in HSE06, with the search for lower states, in our DFT code (150 atoms): 35 s on one H100."]}